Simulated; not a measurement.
{"formula": "CaMnTeO6", "space_group": "P-31c", "property": "orbital make-up of the electronic states", "method": {"name": "r²SCAN+U (U = 1.7 eV on Mn), with Löwdin's projections of the states", "program": "our DFT code", "known_error": "In our tests on eleven compounds of Cr to Ni, VASP's U, which acts on other orbitals than our DFT code's, gave the d states 1 to 9 points more of the valence edge, in one made the lowest empty state another band's, and moved the d states' centre up by up to 0.4 eV and the anion's p down by up to 0.6 in the five where those were compared, while another choice of orbitals often changes a share by 10 to 60% of itself."}, "notes": ["Our DFT code projects the states on free atoms' orbitals, made orthogonal by Löwdin's method, and our own script averages over energy, so counts and shares are approximate.", "A shell's centre is the mean energy of the middle 80% of its filled states, over all its element's atoms, and its marks are the means around their 10% and 90% points. Its count includes its share of the bonds, so a formally empty shell has one too.", "What a shell has below the lowest energy that is counted, as in the 2s bands of N, O and F, is left out, so its count can be short.", "Energies are from the valence-band top, and states are counted down to −12 eV, or −17 for Te 5s. A shell may have gaps between its marks, so its centre is a mean and needn't be a level. Weight in a distant band can pull a mark far out, and the centre too.", "The U lowers the filled states of the shell that it acts on and raises the empty ones, so these figures depend on its size.", "The shares of the highest filled and the lowest empty state are means over any states that are degenerate with them. Those within 0.3 eV can differ, since a flatter band nearby can outweigh that state.", "The rest of the states lies in shells that aren't named, such as most elements' outer s, or in no orbital, as between the atoms. Most metals' empty p shells aren't projected on, so their neighbours' counts and shares take in part of that weight.", "The empty d shell of Ca is projected on for the shares, and not for the counts.", "The d shell of Ca is wide enough to take in part of the neighbours' states, so its weight in the filled states can be too high.", "These states are calculated without spin–orbit coupling, which would split Te 5p.", "The remaining notes are on the crystal's structure and ground state.", "In our tests on oxides, the gap in r²SCAN with a U missed measured ones by 0.5 eV on average, and was about as often too wide as too narrow.", "r²SCAN+U can choose the wrong magnetic order, or give one to a crystal that really has none."], "structure": {"cell": {"a": 5.051, "c": 10.109}, "sites": [["Ca", "2b", 0, 0, 0], ["Mn", "2c", "1/3", "2/3", 0.25], ["Te", "2d", "2/3", "1/3", 0.25], ["O", "12i", 0.0032, 0.3733, 0.145]], "relaxed_in": "r²SCAN+U (U = 1.7 eV on Mn)", "starting_structure": "a calculated one from the Alexandria database"}, "values": {"filled_shells": {"Mn 3d": {"electrons_per_atom": 4.8, "centre_eV": -3.42, "lower_mark_eV": -5.5, "upper_mark_eV": -0.8}, "Te 5s": {"electrons_per_atom": 0.7, "centre_eV": -8.92, "lower_mark_eV": -9.1, "upper_mark_eV": -7.5}, "Te 5p": {"electrons_per_atom": 1.2, "centre_eV": -5.04, "lower_mark_eV": -5.7, "upper_mark_eV": -2.8}, "O 2p": {"electrons_per_atom": 5.0, "centre_eV": -2.21, "lower_mark_eV": -5.2, "upper_mark_eV": -0.4}}, "shares_within_0.3_eV_of_the_valence_band_top_percent": {"O 2p": 88, "Mn 3d": 10, "Ca 3d": 1, "the rest": 1}, "shares_within_0.3_eV_of_the_conduction_band_bottom_percent": {"Mn 3d": 51, "O 2p": 39, "Ca 3d": 2, "Te 5p": 2, "the rest": 6}, "shares_of_the_highest_filled_state_percent": {"O 2p": 85, "Mn 3d": 13, "the rest": 1}, "shares_of_the_lowest_empty_state_percent": {"Mn 3d": 54, "O 2p": 35, "Te 5p": 3, "Te 5s": 1, "the rest": 7}}, "ground_state": {"method": "r²SCAN+U", "program": "our DFT code", "energy_above_hull_meV_per_atom": 0, "magnetic_order": "antiferromagnetic"}, "run_times": {"this_property": ["Our DFT code, r²SCAN+U single point with density of states, 2 runs (36 atoms, 45 k-points, 462-point k-mesh for the density of states, spin-polarised): 4.0 to 5.0 min each on 16 vCPUs (AMD EPYC).", "Of these, the runs added for the analysis of the shells (methods run: r²SCAN+U) used 81 vCPU-minutes.", "Of these, the runs added for the analysis of the band edges (methods run: r²SCAN+U) used 65 vCPU-minutes.", "A calculation may also rest on runs that weren't added for it."]}}